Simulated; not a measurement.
{"material": "MoSi₂ on AlGaAs₂(001)", "family": "semiconductors under one contact", "design": {"semiconductor": "AlGaAs2", "face": "(001)", "contact": "MoSi2"}, "name": "MoSi₂ on AlGaAs₂(001)", "semiconductor": "AlGaAs2", "semiconductor_face": "(001)", "contact": "MoSi2", "contact_structure": "MoSi₂ type", "contact_space_group": "I4/mmm", "spin": "none, so any magnetic order is left out", "terminating_element": null, "segregated_element": null, "method": "Periodic cells of alternating semiconductor and contact, each with two interfaces and its own orientation of the contact, which takes the strain. The learned potential PET-MAD chose each cell's endings and arrangement. Our DFT code then relaxed all but the semiconductor's middle in r²SCAN (PAW, 480 eV). A barrier joins r²SCAN's Fermi level to the bulk's HSE06 band edges through the electrostatic potential in that middle, with spin–orbit coupling in the valence edge. It and the interface energy are means of the cell's two interfaces. The interface energy is against the bulk semiconductor and the strained contact, whose strain energy is the learned potential's, at the chemical potentials given, which are in the middle of any range that is left free, and against the pure element for any added atoms. That with no reservoir has each cell at the potentials that favour it least, of those that the two crystals allow with the difference between the two mixed elements held as given. A relaxation has settled once its forces are under 0.12 eV/Å and the next step promises under 0.03 eV, or once they are under 0.35 eV/Å and two steps have gained under 0.03 eV.", "check_against_measurements": {"summary": "The calculated electron barriers were compared with 84 published values, for cleanly laid metals and a few silicides on 16 semiconductors, and their difference between two semiconductors under one contact was 0.42 eV off (root mean square), or 0.38 eV without two partly finished cases. Diamond, SiC, GaN and ZnO were then set aside, as their barriers had been 0.6 to 1.2 eV off in separate checks of changing the contact, and on the other eleven it was 0.30 eV off, against 0.58 eV for predicting none, with barriers that were 0.16 eV too low on average, and nearly 0.4 eV on ZnS, ZnTe and CdTe. The difference between two contacts on one III–V crystal was worse than predicting none, and so was that between two nitrides or other such compounds on Si or Ge. On Ge, counting a later comparison, six of the seven contacts that were calculated under 0.35 eV measure 0.49 to 0.60. The ordered alloys, InAs, GaSb, AlSb, AlP, BP, BAs, BeTe, CdSe, the polar faces of CdS, compound contacts on any of these but Si and Ge, hole barriers, interface energies and the effect of changing the face are unchecked.", "properties": {"electron barrier": {"bar": "missed, with an error in a change of 0.42 eV, against a bar of 0.40 and 1.50 for predicting no change, once two partly finished cases are counted", "least_change_taken_as_resolved": "0.45 eV"}}, "failed": {"a barrier's change between two contacts on one III–V crystal": "an error in a change of 0.22 eV, against a bar of 0.40 and 0.17 for predicting no change", "a barrier's change between two nitrides or other such compounds on Si or Ge": "an error in a change of 0.36 eV, against a bar of 0.40 and 0.26 for predicting no change"}}, "notes": ["arsenic's chemical potential is against its layers as r²SCAN relaxed them, which lie much further apart than in grey arsenic", "every interface is clean and at 0 K; the search lets the outer 3 to 4 Å of each crystal mix, which for a reactive metal can take up most or all of the contact, as that may be only 11 Å thick", "the search is short and can miss the lowest arrangement, and the barriers have no image lowering or band bending", "the k-mesh is shifted to leave out the zone's centre, so states at a band's very edge aren't sampled; a negative barrier means that the Fermi level lies in the band, and its size is rough", "VASP supplied the band edges' small steps from the k-mesh to the true extrema, and the spin–orbit shift", "the two mixed elements' chemical potentials differ as the energies of formation of AlAs and GaAs do, or as nearly as the contact allows", "AlGaAs₂ is an ordered crystal, which stands for the alloy with equal parts", "a parent compound's calculated gap is 0.2 to 0.4 eV too narrow, so this crystal's is probably narrower than the real alloy's"], "caution": "Some of these results are doubtful; see the notes after them.", "electron_barrier_eV": 0.98, "hole_barrier_eV": 0.75, "hse06_band_gap_eV": 1.74, "interface_energy_J_per_m2": 2.15, "interface_energy_with_no_reservoir_J_per_m2": 2.41, "values_are": "means over the cells", "cells_without_a_result": 0, "barrier_standard_error_eV": 0.08, "barrier_standard_error_is": "from the 0.14 eV by which such a contact's cells usually scatter", "chemical_potentials_against_the_elements_eV": {"Al": -0.79, "Ga": -0.45, "As": -0.45, "Mo": -0.71, "Si": -0.35}, "cells": [{"contact_face": "(112)", "contact_strains_percent": [-0.6, -0.9], "area_angstrom2": 80.6, "formula": "Al20As45Ga20Mo24Si45", "electron_barrier_eV": 1.0, "hole_barrier_eV": 0.74, "interface_energy_J_per_m2": 2.15, "rough_electron_barriers_at_the_semiconductors_upper_and_lower_faces_from_the_field_in_its_middle_eV": [0.9, 1.1], "k_mesh": [4, 4, 1], "largest_force_eV_per_angstrom": 0.038, "relaxation_settled": true, "thickest_mixed_layer_angstrom": 0.0, "contact_atoms": 69, "contact_atoms_over_3.6_angstrom_from_the_semiconductors": 43, "structure_from_the_learned_potential": {"lattice_angstrom": [[4.015, 8.029, 0.0], [-8.029, 4.015, 0.0], [1.232, -4.832, 36.307]], "species": ["Si", "Si", "Si", "Si", "Mo", "Mo", "Mo", "Mo", "Si", "Si", "Si", "Si", "Si", "Si", "Si", "Si", "Mo", "Mo", "Mo", "Mo", "Si", "Si", "As", "As", "As", "As", "As", "Al", "Al", "Al", "Al", "Al", "As", "As", "As", "As", "As", "Ga", "Ga", "Ga", "Ga", "Ga", "As", "As", "As", "As", "As", "Al", "Al", "Al", "Al", "Al", "As", "As", "As", "As", "As", "Ga", "Ga", "Ga", "Ga", "Ga", "As", "As", "As", "As", "As", "Al", "Al", "Al", "Al", "Al", "As", "As", "As", "As", "As", "Ga", "Ga", "Ga", "Ga", "Ga", "As", "As", "As", "As", "As", "Al", "Al", "Al", "Al", "Al", "As", "As", "As", "As", "As", "Ga", "Ga", "Ga", "Ga", "Ga", "As", "As", "As", "As", "As", "Si", "Si", "Si", "Mo", "Mo", "Mo", "Mo", "Si", "Si", "Si", "Si", "Si", "Si", "Si", "Si", "Mo", "Mo", "Mo", "Mo", "Si", "Si", "Si", "Si", "Si", "Si", "Si", "Si", "Mo", "Mo", "Mo", "Mo", "Si", "Si", "Si", "Si", "Si", "Si", "Si", "Si", "Mo", "Mo", "Mo", "Mo", "Si", "Si", "Si", "Si"], "cartesian_positions_angstrom": [[-2.053, 4.999, -15.829], [-6.064, 7.038, -15.818], [-4.056, 11.078, -15.784], [-0.058, 9.052, -15.781], [1.45, 7.038, -15.284], [-0.539, 3.024, -15.239], [-4.563, 4.996, -15.191], [-2.576, 9.034, -15.189], [-5.156, 9.152, -14.532], [-0.998, 7.034, -14.492], [-7.053, 5.088, -14.439], [-3.021, 3.002, -14.344], [-3.49, 6.941, -14.039], [-1.592, 0.966, -13.991], [0.42, 4.96, -13.907], [-5.57, 2.892, -13.859], [-2.069, 5.032, -13.293], [-5.894, 7.126, -13.289], [0.015, 8.931, -13.239], [-4.077, 11.155, -13.232], [-4.466, 5.097, -12.609], [-3.798, 8.764, -12.535], [1.962, 8.02, -11.578], [-1.759, 8.086, -11.408], [-6.274, 3.92, -11.401], [-1.281, 3.961, -11.142], [1.238, 4.031, -11.122], [1.895, 6.114, -9.966], [-1.907, 6.056, -9.961], [-1.887, 1.875, -9.957], [-6.159, 5.964, -9.931], [-1.938, 10.021, -9.895], [-4.021, 6.017, -8.665], [-4.043, 10.03, -8.598], [-3.931, 2.025, -8.537], [-0.004, 6.114, -8.418], [-0.011, 1.936, -8.394], [-4.04, 8.017, -7.176], [-3.986, 4.046, -7.15], [-0.002, 4.03, -7.079], [-4.011, 11.97, -7.048], [-0.002, 8.095, -7.033], [-5.985, 4.003, -5.678], [2.021, 4.01, -5.679], [2.012, 8.026, -5.632], [-2.014, 4.027, -5.668], [-2.05, 8.04, -5.68], [-2.007, 10.037, -4.256], [-6.022, 6.022, -4.256], [2.007, 6.022, -4.256], [-2.007, 2.007, -4.256], [-2.007, 6.022, -4.256], [0.0, 10.037, -2.844], [-4.015, 6.022, -2.844], [-4.015, 10.037, -2.844], [0.0, 2.007, -2.844], [0.0, 6.022, -2.844], [-4.015, 4.015, -1.422], [-4.015, 8.029, -1.422], [0.0, 0.0, -1.422], [0.0, 4.015, -1.422], [0.0, 8.029, -1.422], [-6.022, 4.015, 0.0], [2.007, 4.015, 0.0], [2.007, 8.029, 0.0], [-2.007, 4.015, 0.0], [-2.007, 8.029, 0.0], [-2.007, 10.037, 1.411], [-6.022, 6.022, 1.411], [2.007, 6.022, 1.411], [-2.007, 2.007, 1.411], [-2.007, 6.022, 1.411], [0.0, 10.037, 2.822], [-4.015, 6.022, 2.822], [-4.015, 10.037, 2.822], [0.0, 2.007, 2.822], [0.0, 6.022, 2.822], [-4.015, 4.015, 4.245], [-4.015, 8.029, 4.245], [0.0, 0.0, 4.245], [0.0, 4.015, 4.245], [0.0, 8.029, 4.245], [-6.005, 4.006, 5.649], [2.025, 4.055, 5.688], [1.991, 8.006, 5.664], [-2.014, 4.029, 5.694], [-2.019, 7.989, 5.686], [-5.899, 6.026, 7.024], [-2.056, 1.985, 7.043], [-2.065, 10.021, 7.038], [1.973, 6.054, 7.149], [-2.005, 6.01, 7.169], [0.064, 1.965, 8.257], [-0.09, 10.005, 8.45], [-4.024, 10.111, 8.537], [-3.996, 6.006, 8.624], [-0.013, 6.0, 8.657], [0.066, 3.8, 9.814], [-7.828, 4.165, 9.863], [-4.096, 8.127, 9.95], [-4.109, 3.892, 9.99], [-0.162, 8.078, 10.005], [2.011, 8.883, 11.05], [-1.971, 3.381, 11.131], [-6.044, 7.816, 11.381], [-2.118, 8.23, 11.597], [-6.027, 4.063, 11.585], [0.658, 5.426, 12.61], [-2.912, 6.103, 12.648], [3.382, 8.172, 12.802], [-3.211, 10.229, 13.266], [-5.333, 6.099, 13.263], [0.682, 8.058, 13.304], [-1.406, 4.257, 13.394], [0.168, 2.272, 13.79], [-3.848, 4.179, 13.978], [2.39, 6.216, 13.995], [-1.767, 8.262, 14.083], [-4.339, 8.154, 14.421], [-2.378, 2.158, 14.467], [-6.311, 4.156, 14.559], [-0.401, 6.232, 14.656], [1.176, 4.2, 15.203], [-2.85, 6.225, 15.271], [3.176, 8.198, 15.279], [-0.817, 10.2, 15.308], [-5.362, 6.217, 15.83], [-3.325, 10.197, 15.845], [0.689, 8.217, 15.865], [-1.344, 4.18, 15.911], [-1.835, 8.207, 16.616], [2.176, 6.189, 16.56], [-3.855, 4.195, 16.562], [0.168, 2.177, 16.497], [-2.327, 2.185, 17.203], [-6.364, 4.199, 17.186], [-0.325, 6.201, 17.229], [-4.348, 8.209, 17.184], [-2.838, 6.215, 17.869], [1.177, 4.199, 17.822], [-0.824, 10.232, 17.852], [3.193, 8.222, 17.859], [0.678, 8.205, 18.518], [-3.341, 10.22, 18.523], [-1.327, 4.201, 18.536], [-5.357, 6.21, 18.491], [0.177, 2.2, 19.142], [-3.837, 4.21, 19.147], [2.177, 6.212, 19.16], [-1.821, 8.219, 19.168], [-0.319, 6.218, 19.841], [-4.343, 8.23, 19.772], [-2.322, 2.215, 19.777], [-6.348, 4.211, 19.8]]}, "structure_relaxed_in_r2scan": {"lattice_angstrom": [[4.015, 8.029, 0.0], [-8.029, 4.015, 0.0], [1.208, -4.853, 36.291]], "species": ["Si", "Si", "Si", "Si", "Mo", "Mo", "Mo", "Mo", "Si", "Si", "Si", "Si", "Si", "Si", "Si", "Si", "Mo", "Mo", "Mo", "Mo", "Si", "Si", "As", "As", "As", "As", "As", "Al", "Al", "Al", "Al", "Al", "As", "As", "As", "As", "As", "Ga", "Ga", "Ga", "Ga", "Ga", "As", "As", "As", "As", "As", "Al", "Al", "Al", "Al", "Al", "As", "As", "As", "As", "As", "Ga", "Ga", "Ga", "Ga", "Ga", "As", "As", "As", "As", "As", "Al", "Al", "Al", "Al", "Al", "As", "As", "As", "As", "As", "Ga", "Ga", "Ga", "Ga", "Ga", "As", "As", "As", "As", "As", "Al", "Al", "Al", "Al", "Al", "As", "As", "As", "As", "As", "Ga", "Ga", "Ga", "Ga", "Ga", "As", "As", "As", "As", "As", "Si", "Si", "Si", "Mo", "Mo", "Mo", "Mo", "Si", "Si", "Si", "Si", "Si", "Si", "Si", "Si", "Mo", "Mo", "Mo", "Mo", "Si", "Si", "Si", "Si", "Si", "Si", "Si", "Si", "Mo", "Mo", "Mo", "Mo", "Si", "Si", "Si", "Si", "Si", "Si", "Si", "Si", "Mo", "Mo", "Mo", "Mo", "Si", "Si", "Si", "Si"], "cartesian_positions_angstrom": [[-2.052, 4.997, -15.824], [-6.046, 7.016, -15.806], [-4.057, 11.06, -15.778], [-0.065, 9.036, -15.778], [1.433, 7.016, -15.265], [-0.534, 2.994, -15.217], [-4.572, 4.972, -15.176], [-2.579, 9.007, -15.173], [-5.171, 9.124, -14.515], [-1.018, 7.017, -14.434], [-7.072, 5.052, -14.424], [-3.024, 2.952, -14.354], [-3.503, 6.898, -13.992], [-1.63, 0.926, -13.973], [0.376, 4.937, -13.935], [-5.596, 2.877, -13.822], [-2.089, 4.969, -13.288], [-5.934, 7.072, -13.265], [-0.016, 8.911, -13.216], [-4.104, 11.118, -13.246], [-4.483, 5.024, -12.611], [-3.783, 8.746, -12.538], [1.963, 8.074, -11.552], [-1.738, 8.078, -11.388], [-6.332, 3.899, -11.388], [-1.303, 4.002, -11.12], [1.236, 4.067, -11.124], [1.916, 6.144, -9.949], [-1.92, 6.073, -9.929], [-1.886, 1.914, -9.92], [-6.15, 5.972, -9.977], [-1.924, 10.013, -9.892], [-4.039, 6.024, -8.657], [-4.031, 10.032, -8.587], [-3.928, 2.036, -8.52], [0.004, 6.113, -8.411], [0.013, 1.946, -8.395], [-4.04, 8.017, -7.168], [-3.992, 4.059, -7.141], [0.002, 4.034, -7.073], [-4.002, 11.975, -7.05], [0.005, 8.096, -7.03], [-5.987, 4.005, -5.674], [2.022, 4.012, -5.676], [2.019, 8.028, -5.637], [-2.016, 4.027, -5.671], [-2.045, 8.041, -5.683], [-2.007, 10.037, -4.256], [-6.022, 6.022, -4.256], [2.007, 6.022, -4.256], [-2.007, 2.007, -4.256], [-2.007, 6.022, -4.256], [0.0, 10.037, -2.844], [-4.015, 6.022, -2.844], [-4.015, 10.037, -2.844], [0.0, 2.007, -2.844], [0.0, 6.022, -2.844], [-4.015, 4.015, -1.422], [-4.015, 8.029, -1.422], [0.0, 0.0, -1.422], [0.0, 4.015, -1.422], [0.0, 8.029, -1.422], [-6.022, 4.015, 0.0], [2.007, 4.015, 0.0], [2.007, 8.029, 0.0], [-2.007, 4.015, 0.0], [-2.007, 8.029, 0.0], [-2.007, 10.037, 1.411], [-6.022, 6.022, 1.411], [2.007, 6.022, 1.411], [-2.007, 2.007, 1.411], [-2.007, 6.022, 1.411], [0.0, 10.037, 2.822], [-4.015, 6.022, 2.822], [-4.015, 10.037, 2.822], [0.0, 2.007, 2.822], [0.0, 6.022, 2.822], [-4.015, 4.015, 4.245], [-4.015, 8.029, 4.245], [0.0, 0.0, 4.245], [0.0, 4.015, 4.245], [0.0, 8.029, 4.245], [-6.002, 4.005, 5.647], [2.021, 4.063, 5.677], [1.994, 8.019, 5.657], [-2.014, 4.036, 5.686], [-2.018, 7.997, 5.679], [-5.897, 6.033, 7.013], [-2.066, 1.996, 7.046], [-2.047, 10.022, 7.051], [1.984, 6.066, 7.139], [-1.999, 6.018, 7.163], [0.062, 1.998, 8.241], [-0.078, 9.976, 8.48], [-4.014, 10.135, 8.523], [-3.996, 6.006, 8.602], [0.006, 6.028, 8.641], [0.096, 3.839, 9.792], [-7.836, 4.198, 9.848], [-4.129, 8.132, 9.907], [-4.114, 3.901, 9.985], [-0.115, 8.049, 10.086], [2.038, 9.001, 11.069], [-1.951, 3.496, 11.111], [-6.023, 7.829, 11.373], [-2.14, 8.272, 11.617], [-6.064, 4.071, 11.578], [0.649, 5.429, 12.601], [-2.935, 6.11, 12.632], [3.348, 8.159, 12.821], [-3.189, 10.246, 13.265], [-5.367, 6.126, 13.264], [0.71, 8.076, 13.276], [-1.401, 4.284, 13.422], [0.151, 2.292, 13.823], [-3.856, 4.219, 14.006], [2.381, 6.199, 13.969], [-1.754, 8.24, 14.077], [-4.329, 8.158, 14.39], [-2.41, 2.17, 14.414], [-6.305, 4.161, 14.547], [-0.399, 6.244, 14.641], [1.18, 4.203, 15.195], [-2.853, 6.226, 15.266], [3.186, 8.201, 15.26], [-0.829, 10.206, 15.306], [-5.373, 6.207, 15.838], [-3.341, 10.198, 15.859], [0.694, 8.213, 15.868], [-1.354, 4.17, 15.909], [-1.843, 8.21, 16.593], [2.181, 6.187, 16.552], [-3.852, 4.189, 16.557], [0.162, 2.179, 16.492], [-2.336, 2.181, 17.207], [-6.363, 4.188, 17.19], [-0.327, 6.195, 17.215], [-4.355, 8.204, 17.177], [-2.846, 6.193, 17.858], [1.163, 4.178, 17.812], [-0.834, 10.203, 17.844], [3.18, 8.204, 17.858], [0.669, 8.184, 18.52], [-3.346, 10.196, 18.52], [-1.344, 4.181, 18.542], [-5.364, 6.19, 18.503], [0.151, 2.169, 19.142], [-3.854, 4.176, 19.146], [2.164, 6.179, 19.164], [-1.84, 8.188, 19.168], [-0.342, 6.172, 19.844], [-4.366, 8.188, 19.781], [-2.348, 2.173, 19.792], [-6.369, 4.171, 19.794]]}}, {"contact_face": "(001)", "contact_strains_percent": [-0.9, -0.9], "area_angstrom2": 80.6, "formula": "Al20As44Ga26Mo32Si62", "electron_barrier_eV": 0.86, "hole_barrier_eV": 0.88, "interface_energy_J_per_m2": 2.25, "rough_electron_barriers_at_the_semiconductors_upper_and_lower_faces_from_the_field_in_its_middle_eV": [0.73, 0.98], "k_mesh": [4, 4, 1], "largest_force_eV_per_angstrom": 0.089, "relaxation_settled": true, "thickest_mixed_layer_angstrom": 0.0, "contact_atoms": 94, "contact_atoms_over_3.6_angstrom_from_the_semiconductors": 68, "structure_from_the_learned_potential": {"lattice_angstrom": [[4.015, 8.029, 0.0], [-8.029, 4.015, 0.0], [0.501, -0.615, 41.498]], "species": ["Si", "Si", "Si", "Si", "Si", "Si", "Si", "Si", "Mo", "Mo", "Mo", "Mo", "Mo", "Mo", "Mo", "Mo", "Si", "Si", "Si", "Si", "Si", "Si", "Ga", "Ga", "Ga", "Ga", "Ga", "As", "As", "As", "As", "As", "Al", "Al", "Al", "Al", "Al", "As", "As", "As", "As", "As", "Ga", "Ga", "Ga", "Ga", "Ga", "As", "As", "As", "As", "As", "Al", "Al", "Al", "Al", "Al", "As", "As", "As", "As", "As", "Ga", "Ga", "Ga", "Ga", "Ga", "As", "As", "As", "As", "As", "Al", "Al", "Al", "Al", "Al", "As", "As", "As", "As", "As", "Ga", "Ga", "Ga", "Ga", "Ga", "As", "As", "As", "As", "As", "Al", "Al", "Al", "Al", "Al", "As", "As", "As", "As", "As", "Ga", "Ga", "Ga", "Ga", "Ga", "As", "As", "Ga", "As", "As", "Si", "Si", "Si", "Si", "Si", "Si", "Si", "Si", "Mo", "Mo", "Mo", "Mo", "Mo", "Mo", "Mo", "Mo", "Si", "Si", "Si", "Si", "Si", "Si", "Si", "Si", "Si", "Si", "Si", "Si", "Si", "Si", "Si", "Si", "Mo", "Mo", "Mo", "Mo", "Mo", "Mo", "Mo", "Mo", "Si", "Si", "Si", "Si", "Si", "Si", "Si", "Si", "Si", "Si", "Si", "Si", "Si", "Si", "Si", "Si", "Mo", "Mo", "Mo", "Mo", "Mo", "Mo", "Mo", "Mo", "Si", "Si", "Si", "Si", "Si", "Si", "Si", "Si"], "cartesian_positions_angstrom": [[-4.002, 7.052, -16.645], [0.008, 5.008, -16.647], [-4.996, 10.048, -16.617], [-1.99, 1.026, -16.61], [-7.03, 6.026, -16.616], [-6.022, 3.007, -16.606], [-0.997, 8.052, -16.566], [-2.998, 4.014, -16.566], [-6.013, 8.038, -15.418], [-1.996, 6.033, -15.412], [1.043, 7.018, -15.388], [-5.039, 5.047, -15.387], [-4.005, 2.019, -15.339], [-3.03, 9.057, -15.342], [-0.966, 3.008, -15.345], [-8.021, 4.025, -15.243], [-3.953, 6.889, -14.135], [-0.035, 5.165, -14.139], [1.882, 8.992, -14.037], [3.006, 6.051, -14.05], [-6.997, 6.004, -14.046], [-5.873, 3.076, -14.023], [-3.006, 4.071, -13.78], [-0.988, 7.996, -13.783], [4.004, 8.038, -12.48], [0.046, 3.57, -12.387], [-4.057, 8.477, -12.384], [-5.846, 3.864, -11.467], [1.817, 8.183, -11.461], [-2.136, 3.976, -11.367], [-1.87, 8.081, -11.37], [-6.021, 8.034, -11.066], [-2.005, 6.029, -10.007], [-5.954, 5.884, -9.927], [1.942, 6.171, -9.923], [-2.076, 2.018, -9.906], [-1.938, 10.033, -9.904], [0.006, 1.983, -8.567], [-4.017, 10.067, -8.565], [-3.97, 5.992, -8.519], [-0.043, 6.057, -8.515], [-4.014, 2.011, -8.429], [-4.038, 8.045, -7.132], [0.026, 4.003, -7.133], [-4.013, 12.048, -7.1], [-3.984, 4.024, -7.045], [-0.027, 8.028, -7.044], [-6.022, 4.02, -5.664], [2.009, 4.015, -5.679], [2.011, 8.024, -5.664], [-1.966, 4.012, -5.663], [-2.045, 8.032, -5.663], [-2.007, 10.037, -4.256], [-6.022, 6.022, -4.256], [2.007, 6.022, -4.256], [-2.007, 2.007, -4.256], [-2.007, 6.022, -4.256], [0.0, 10.037, -2.844], [-4.015, 6.022, -2.844], [-4.015, 10.037, -2.844], [0.0, 2.007, -2.844], [0.0, 6.022, -2.844], [-4.015, 4.015, -1.422], [-4.015, 8.029, -1.422], [0.0, 0.0, -1.422], [0.0, 4.015, -1.422], [0.0, 8.029, -1.422], [-6.022, 4.015, 0.0], [2.007, 4.015, 0.0], [2.007, 8.029, 0.0], [-2.007, 4.015, 0.0], [-2.007, 8.029, 0.0], [-2.007, 10.037, 1.411], [-6.022, 6.022, 1.411], [2.007, 6.022, 1.411], [-2.007, 2.007, 1.411], [-2.007, 6.022, 1.411], [0.0, 10.037, 2.822], [-4.015, 6.022, 2.822], [-4.015, 10.037, 2.822], [0.0, 2.007, 2.822], [0.0, 6.022, 2.822], [-4.015, 4.015, 4.245], [-4.015, 8.029, 4.245], [0.0, 0.0, 4.245], [0.0, 4.015, 4.245], [0.0, 8.029, 4.245], [-6.008, 4.019, 5.663], [2.002, 3.974, 5.699], [1.992, 8.044, 5.647], [-1.992, 4.005, 5.676], [-2.011, 8.033, 5.704], [1.951, 6.034, 7.014], [-1.967, 1.997, 7.079], [-1.967, 10.072, 7.09], [-2.03, 6.002, 7.09], [-6.02, 5.97, 7.136], [-4.071, 10.168, 8.361], [-3.933, 2.047, 8.517], [-0.023, 5.993, 8.519], [-4.006, 5.928, 8.572], [-0.002, 1.886, 8.577], [-4.003, 8.121, 9.622], [-0.027, 8.03, 9.882], [0.034, 3.93, 9.871], [3.956, 7.942, 10.128], [-3.972, 3.974, 10.142], [-2.094, 8.678, 10.964], [-5.922, 8.194, 11.085], [-5.991, 3.142, 11.38], [-1.838, 3.836, 11.528], [1.808, 7.994, 11.615], [1.774, 5.871, 12.78], [-1.476, 5.481, 13.23], [-2.499, 8.344, 13.233], [-4.557, 4.44, 13.243], [-0.453, 2.459, 13.244], [-5.518, 7.395, 13.256], [-3.53, 11.376, 13.287], [0.492, 9.378, 13.294], [-2.512, 3.417, 14.432], [2.54, 8.456, 14.459], [-1.49, 10.438, 14.485], [-3.515, 6.401, 14.501], [-6.523, 5.425, 14.517], [-4.48, 9.413, 14.521], [0.507, 4.434, 14.535], [-0.506, 7.424, 14.556], [1.53, 6.438, 15.714], [-0.507, 2.389, 15.765], [-4.513, 4.405, 15.784], [0.513, 9.436, 15.783], [-2.474, 8.407, 15.79], [-1.504, 5.414, 15.79], [-3.509, 11.438, 15.793], [-5.515, 7.423, 15.801], [-0.483, 7.417, 17.09], [0.512, 4.426, 17.088], [-4.511, 9.43, 17.085], [-3.507, 6.418, 17.089], [-2.502, 3.407, 17.071], [2.518, 8.425, 17.07], [-6.522, 5.422, 17.087], [-1.499, 10.427, 17.087], [-2.497, 8.427, 18.386], [-1.5, 5.412, 18.381], [1.52, 6.426, 18.382], [-5.512, 7.423, 18.384], [-4.509, 4.408, 18.375], [0.515, 9.433, 18.375], [-0.498, 2.406, 18.377], [-3.503, 11.44, 18.38], [-0.492, 7.424, 19.668], [0.51, 4.416, 19.663], [-4.507, 9.433, 19.665], [-3.504, 6.419, 19.665], [-2.502, 3.408, 19.666], [2.518, 8.429, 19.664], [-6.517, 5.417, 19.665], [-1.496, 10.433, 19.666], [-2.499, 8.427, 20.987], [-1.498, 5.416, 20.988], [1.514, 6.422, 20.986], [-5.513, 7.425, 20.985], [-4.509, 4.413, 20.989], [0.511, 9.431, 20.992], [-0.497, 2.407, 20.987], [-3.505, 11.439, 20.988], [-4.501, 9.435, 22.261], [-3.504, 6.422, 22.253], [-0.492, 7.429, 22.259], [0.51, 4.411, 22.253], [-6.522, 5.413, 22.26], [-1.498, 10.435, 22.27], [-2.502, 3.404, 22.258], [2.52, 8.429, 22.27], [-2.489, 8.428, 23.573], [-1.497, 5.417, 23.564], [1.511, 6.423, 23.566], [-5.513, 7.424, 23.56], [-4.507, 4.409, 23.568], [0.509, 9.432, 23.585], [-0.505, 2.405, 23.573], [-3.505, 11.438, 23.57]]}, "structure_relaxed_in_r2scan": {"lattice_angstrom": [[4.015, 8.029, 0.0], [-8.029, 4.015, 0.0], [0.514, -0.604, 41.562]], "species": ["Si", "Si", "Si", "Si", "Si", "Si", "Si", "Si", "Mo", "Mo", "Mo", "Mo", "Mo", "Mo", "Mo", "Mo", "Si", "Si", "Si", "Si", "Si", "Si", "Ga", "Ga", "Ga", "Ga", "Ga", "As", "As", "As", "As", "As", "Al", "Al", "Al", "Al", "Al", "As", "As", "As", "As", "As", "Ga", "Ga", "Ga", "Ga", "Ga", "As", "As", "As", "As", "As", "Al", "Al", "Al", "Al", "Al", "As", "As", "As", "As", "As", "Ga", "Ga", "Ga", "Ga", "Ga", "As", "As", "As", "As", "As", "Al", "Al", "Al", "Al", "Al", "As", "As", "As", "As", "As", "Ga", "Ga", "Ga", "Ga", "Ga", "As", "As", "As", "As", "As", "Al", "Al", "Al", "Al", "Al", "As", "As", "As", "As", "As", "Ga", "Ga", "Ga", "Ga", "Ga", "As", "As", "Ga", "As", "As", "Si", "Si", "Si", "Si", "Si", "Si", "Si", "Si", "Mo", "Mo", "Mo", "Mo", "Mo", "Mo", "Mo", "Mo", "Si", "Si", "Si", "Si", "Si", "Si", "Si", "Si", "Si", "Si", "Si", "Si", "Si", "Si", "Si", "Si", "Mo", "Mo", "Mo", "Mo", "Mo", "Mo", "Mo", "Mo", "Si", "Si", "Si", "Si", "Si", "Si", "Si", "Si", "Si", "Si", "Si", "Si", "Si", "Si", "Si", "Si", "Mo", "Mo", "Mo", "Mo", "Mo", "Mo", "Mo", "Mo", "Si", "Si", "Si", "Si", "Si", "Si", "Si", "Si"], "cartesian_positions_angstrom": [[-4.007, 7.066, -16.667], [0.008, 4.996, -16.667], [-5.011, 10.048, -16.637], [-2.0, 1.031, -16.635], [-7.018, 6.028, -16.637], [-6.014, 3.002, -16.634], [-0.99, 8.037, -16.613], [-3.008, 4.025, -16.612], [-6.014, 8.038, -15.413], [-1.999, 6.032, -15.42], [1.037, 7.021, -15.401], [-5.037, 5.042, -15.4], [-4.007, 2.016, -15.34], [-3.032, 9.056, -15.388], [-0.966, 3.007, -15.387], [-8.023, 4.023, -15.221], [-3.962, 6.936, -14.179], [-0.038, 5.126, -14.179], [1.917, 9.009, -14.08], [3.04, 6.036, -14.078], [-7.04, 6.022, -14.078], [-5.915, 3.056, -14.075], [-2.974, 4.077, -13.778], [-1.028, 7.988, -13.776], [4.009, 8.029, -12.493], [0.094, 3.625, -12.355], [-4.101, 8.429, -12.351], [-5.818, 3.936, -11.465], [1.795, 8.108, -11.462], [-2.143, 3.958, -11.385], [-1.864, 8.093, -11.384], [-6.019, 8.033, -10.96], [-2.004, 6.025, -10.023], [-5.975, 5.87, -9.87], [1.964, 6.18, -9.865], [-2.076, 1.974, -9.935], [-1.936, 10.074, -9.933], [-0.022, 1.976, -8.542], [-3.989, 10.071, -8.539], [-3.96, 5.993, -8.503], [-0.051, 6.053, -8.5], [-4.013, 2.01, -8.443], [-4.026, 8.042, -7.126], [0.013, 4.003, -7.126], [-4.013, 12.046, -7.08], [-3.978, 4.016, -7.052], [-0.035, 8.031, -7.052], [-6.014, 4.022, -5.663], [2.009, 4.015, -5.685], [2.001, 8.022, -5.663], [-1.972, 4.012, -5.656], [-2.041, 8.033, -5.656], [-2.007, 10.037, -4.256], [-6.022, 6.022, -4.256], [2.007, 6.022, -4.256], [-2.007, 2.007, -4.256], [-2.007, 6.022, -4.256], [0.0, 10.037, -2.844], [-4.015, 6.022, -2.844], [-4.015, 10.037, -2.844], [0.0, 2.007, -2.844], [0.0, 6.022, -2.844], [-4.015, 4.015, -1.422], [-4.015, 8.029, -1.422], [0.0, 0.0, -1.422], [0.0, 4.015, -1.422], [0.0, 8.029, -1.422], [-6.022, 4.015, 0.0], [2.007, 4.015, 0.0], [2.007, 8.029, 0.0], [-2.007, 4.015, 0.0], [-2.007, 8.029, 0.0], [-2.007, 10.037, 1.411], [-6.022, 6.022, 1.411], [2.007, 6.022, 1.411], [-2.007, 2.007, 1.411], [-2.007, 6.022, 1.411], [0.0, 10.037, 2.822], [-4.015, 6.022, 2.822], [-4.015, 10.037, 2.822], [0.0, 2.007, 2.822], [0.0, 6.022, 2.822], [-4.015, 4.015, 4.245], [-4.015, 8.029, 4.245], [0.0, 0.0, 4.245], [0.0, 4.015, 4.245], [0.0, 8.029, 4.245], [-6.014, 4.012, 5.654], [1.996, 3.98, 5.685], [1.989, 8.023, 5.643], [-1.992, 3.998, 5.668], [-2.009, 8.015, 5.688], [1.927, 6.02, 7.042], [-1.981, 1.979, 7.07], [-1.976, 10.048, 7.074], [-2.015, 5.99, 7.098], [-6.028, 5.978, 7.116], [-4.07, 10.138, 8.349], [-3.954, 2.01, 8.49], [-0.035, 5.974, 8.566], [-4.016, 5.924, 8.529], [-0.012, 1.881, 8.546], [-4.015, 8.093, 9.625], [-0.02, 8.031, 9.937], [-0.03, 3.879, 9.925], [3.96, 7.929, 10.082], [-4.025, 3.964, 10.07], [-2.116, 8.675, 10.989], [-5.945, 8.143, 11.073], [-5.988, 3.139, 11.396], [-1.969, 3.873, 11.533], [1.878, 7.973, 11.589], [1.85, 5.838, 12.728], [-1.437, 5.485, 13.219], [-2.518, 8.392, 13.251], [-4.552, 4.542, 13.215], [-0.393, 2.464, 13.235], [-5.491, 7.378, 13.25], [-3.554, 11.313, 13.255], [0.5, 9.389, 13.277], [-2.484, 3.421, 14.368], [2.568, 8.439, 14.389], [-1.497, 10.495, 14.403], [-3.487, 6.416, 14.486], [-6.506, 5.439, 14.518], [-4.481, 9.399, 14.518], [0.531, 4.457, 14.477], [-0.517, 7.466, 14.54], [1.532, 6.464, 15.696], [-0.51, 2.388, 15.735], [-4.496, 4.419, 15.748], [0.507, 9.464, 15.748], [-2.453, 8.437, 15.787], [-1.486, 5.422, 15.759], [-3.495, 11.442, 15.763], [-5.51, 7.42, 15.793], [-0.476, 7.432, 17.077], [0.53, 4.439, 17.076], [-4.509, 9.442, 17.092], [-3.49, 6.432, 17.084], [-2.485, 3.426, 17.062], [2.531, 8.432, 17.064], [-6.504, 5.431, 17.08], [-1.488, 10.452, 17.077], [-2.489, 8.445, 18.385], [-1.486, 5.421, 18.373], [1.526, 6.442, 18.367], [-5.502, 7.433, 18.384], [-4.491, 4.416, 18.368], [0.53, 9.449, 18.361], [-0.49, 2.42, 18.361], [-3.492, 11.452, 18.372], [-0.482, 7.439, 19.664], [0.522, 4.424, 19.66], [-4.498, 9.445, 19.668], [-3.491, 6.431, 19.665], [-2.491, 3.419, 19.666], [2.53, 8.444, 19.662], [-6.503, 5.425, 19.663], [-1.484, 10.447, 19.666], [-2.488, 8.438, 21.012], [-1.485, 5.428, 21.007], [1.523, 6.434, 21.008], [-5.501, 7.434, 21.011], [-4.495, 4.424, 21.011], [0.523, 9.442, 21.01], [-0.482, 2.418, 21.007], [-3.493, 11.451, 21.011], [-4.491, 9.447, 22.299], [-3.494, 6.427, 22.285], [-0.481, 7.441, 22.297], [0.523, 4.427, 22.283], [-6.511, 5.425, 22.298], [-1.485, 10.45, 22.302], [-2.488, 3.414, 22.294], [2.53, 8.437, 22.3], [-2.486, 8.439, 23.603], [-1.486, 5.427, 23.587], [1.525, 6.436, 23.603], [-5.5, 7.435, 23.595], [-4.496, 4.42, 23.603], [0.522, 9.443, 23.605], [-0.486, 2.416, 23.603], [-3.493, 11.449, 23.601]]}}, {"contact_face": "(101)", "contact_strains_percent": [0.3, -5.0], "area_angstrom2": 64.5, "formula": "Al16As36Ga16Mo25Si48", "electron_barrier_eV": 1.1, "hole_barrier_eV": 0.64, "interface_energy_J_per_m2": 2.04, "rough_electron_barriers_at_the_semiconductors_upper_and_lower_faces_from_the_field_in_its_middle_eV": [0.98, 1.22], "k_mesh": [4, 4, 1], "largest_force_eV_per_angstrom": 0.098, "relaxation_settled": true, "thickest_mixed_layer_angstrom": 0.0, "contact_atoms": 73, "contact_atoms_over_3.6_angstrom_from_the_semiconductors": 55, "structure_from_the_learned_potential": {"lattice_angstrom": [[-8.029, 0.0, 0.0], [-4.015, -8.029, 0.0], [4.561, 3.2, 39.251]], "species": ["Si", "Si", "Si", "Si", "Si", "Si", "Si", "Si", "Si", "Si", "Mo", "Mo", "Mo", "Mo", "Mo", "Si", "Si", "Si", "Si", "Si", "As", "As", "As", "As", "Al", "Al", "Al", "Al", "As", "As", "As", "As", "Ga", "Ga", "Ga", "Ga", "As", "As", "As", "As", "Al", "Al", "Al", "Al", "As", "As", "As", "As", "Ga", "Ga", "Ga", "Ga", "As", "As", "As", "As", "Al", "Al", "Al", "Al", "As", "As", "As", "As", "Ga", "Ga", "Ga", "Ga", "As", "As", "As", "As", "Al", "Al", "Al", "Al", "As", "As", "As", "As", "Ga", "Ga", "Ga", "Ga", "As", "As", "As", "As", "Si", "Si", "Si", "Mo", "Mo", "Mo", "Mo", "Mo", "Si", "Si", "Si", "Si", "Si", "Si", "Si", "Si", "Si", "Si", "Mo", "Mo", "Mo", "Mo", "Mo", "Si", "Si", "Si", "Si", "Si", "Si", "Si", "Si", "Si", "Si", "Mo", "Mo", "Mo", "Mo", "Mo", "Si", "Si", "Si", "Si", "Si", "Si", "Si", "Si", "Si", "Si", "Mo", "Mo", "Mo", "Mo", "Mo"], "cartesian_positions_angstrom": [[-8.682, -2.003, -15.745], [-8.685, -5.217, -15.736], [-4.67, -6.818, -15.736], [-4.668, -0.405, -15.729], [-4.669, -3.602, -15.731], [-6.971, -0.402, -14.75], [-6.972, -3.603, -14.751], [-2.939, -2.002, -14.74], [-6.957, -6.814, -14.721], [-2.942, -5.219, -14.721], [-5.242, -2.004, -13.855], [-9.258, -3.612, -13.823], [-1.23, -0.394, -13.822], [-9.251, -6.857, -13.802], [-5.238, -5.177, -13.803], [-7.596, -2.002, -12.874], [-3.616, -6.865, -12.852], [-3.612, -0.412, -12.848], [-7.63, -5.173, -12.851], [-3.611, -3.601, -12.849], [-10.022, -7.601, -11.338], [-6.007, -4.428, -11.335], [-1.945, -0.147, -11.274], [-1.943, -3.855, -11.274], [-6.139, -1.999, -10.424], [-5.973, -6.223, -9.788], [-9.988, -5.809, -9.789], [-2.017, -2.001, -9.77], [-4.173, -2.002, -8.648], [-7.929, -2.003, -8.592], [-7.987, -6.014, -8.426], [-3.972, -6.023, -8.426], [-4.064, -3.953, -7.112], [-4.063, -0.053, -7.11], [-7.983, -3.969, -7.08], [-7.983, -0.038, -7.079], [-2.014, -3.991, -5.703], [-6.015, -4.003, -5.636], [-10.029, -8.04, -5.635], [-6.029, -8.052, -5.702], [-10.037, -6.022, -4.256], [-6.022, -6.022, -4.256], [-6.022, -2.007, -4.256], [-2.007, -2.007, -4.256], [-8.029, -6.022, -2.844], [-4.015, -6.022, -2.844], [-4.015, -2.007, -2.844], [-8.029, -2.007, -2.844], [-8.029, -4.015, -1.422], [-4.015, -4.015, -1.422], [-4.015, 0.0, -1.422], [0.0, 0.0, -1.422], [-2.007, -4.015, 0.0], [-6.022, -4.015, 0.0], [-10.037, -8.029, 0.0], [-6.022, -8.029, 0.0], [-10.037, -6.022, 1.411], [-6.022, -6.022, 1.411], [-6.022, -2.007, 1.411], [-2.007, -2.007, 1.411], [-8.029, -6.022, 2.822], [-4.015, -6.022, 2.822], [-4.015, -2.007, 2.822], [-8.029, -2.007, 2.822], [-8.029, -4.015, 4.245], [-4.015, -4.015, 4.245], [-4.015, 0.0, 4.245], [0.0, 0.0, 4.245], [-2.002, -4.013, 5.68], [-6.026, -4.062, 5.673], [-10.041, -7.991, 5.672], [-6.017, -8.04, 5.68], [-6.046, -2.011, 6.99], [-1.961, -2.012, 7.09], [-6.018, -6.065, 7.124], [-10.033, -5.989, 7.124], [-4.053, -2.017, 8.356], [-7.964, -2.017, 8.519], [-4.011, -6.06, 8.568], [-8.026, -6.002, 8.57], [-4.225, -3.956, 9.824], [-4.221, -0.079, 9.827], [-7.888, -0.053, 10.013], [-7.89, -3.98, 10.016], [-2.093, -0.213, 11.091], [-2.098, -3.831, 11.091], [-5.93, -3.824, 11.591], [-5.928, -0.22, 11.591], [-2.93, -2.023, 12.494], [-6.968, -6.701, 12.677], [-2.952, -5.372, 12.676], [-5.299, -2.022, 13.453], [-1.283, -0.429, 13.623], [-9.312, -3.617, 13.625], [-5.262, -5.241, 13.631], [-9.279, -6.832, 13.632], [-3.558, -0.444, 14.496], [-3.558, -3.597, 14.496], [-7.581, -2.022, 14.553], [-3.571, -6.86, 14.568], [-7.585, -5.216, 14.572], [-5.866, -3.619, 15.47], [-5.866, -0.421, 15.47], [-1.842, -2.02, 15.518], [-5.861, -6.847, 15.53], [-9.877, -5.221, 15.533], [-8.155, -6.848, 16.558], [-8.155, -0.421, 16.56], [-4.146, -2.021, 16.53], [-8.155, -3.62, 16.562], [-4.141, -5.222, 16.558], [-10.451, -6.841, 17.523], [-2.421, -0.417, 17.53], [-6.433, -2.018, 17.52], [-2.421, -3.622, 17.531], [-6.436, -5.227, 17.522], [-4.707, -6.831, 18.518], [-4.709, -0.415, 18.512], [-8.72, -2.018, 18.524], [-4.709, -3.621, 18.512], [-8.722, -5.234, 18.518], [-7.001, -6.838, 19.519], [-7.0, -0.413, 19.52], [-2.988, -2.02, 19.518], [-7.0, -3.624, 19.521], [-2.985, -5.228, 19.522], [-9.291, -6.835, 20.522], [-1.26, -0.411, 20.521], [-5.277, -2.019, 20.522], [-9.29, -3.623, 20.524], [-5.275, -5.227, 20.52], [-3.545, -6.833, 21.509], [-3.545, -0.412, 21.505], [-7.559, -2.014, 21.512], [-3.545, -3.624, 21.514], [-7.559, -5.226, 21.504], [-5.844, -6.834, 22.477], [-5.842, -0.414, 22.488], [-1.827, -2.017, 22.493], [-5.841, -3.623, 22.495], [-9.857, -5.226, 22.489]]}, "structure_relaxed_in_r2scan": {"lattice_angstrom": [[-8.029, 0.0, 0.0], [-4.015, -8.029, 0.0], [4.477, 3.198, 39.301]], "species": ["Si", "Si", "Si", "Si", "Si", "Si", "Si", "Si", "Si", "Si", "Mo", "Mo", "Mo", "Mo", "Mo", "Si", "Si", "Si", "Si", "Si", "As", "As", "As", "As", "Al", "Al", "Al", "Al", "As", "As", "As", "As", "Ga", "Ga", "Ga", "Ga", "As", "As", "As", "As", "Al", "Al", "Al", "Al", "As", "As", "As", "As", "Ga", "Ga", "Ga", "Ga", "As", "As", "As", "As", "Al", "Al", "Al", "Al", "As", "As", "As", "As", "Ga", "Ga", "Ga", "Ga", "As", "As", "As", "As", "Al", "Al", "Al", "Al", "As", "As", "As", "As", "Ga", "Ga", "Ga", "Ga", "As", "As", "As", "As", "Si", "Si", "Si", "Mo", "Mo", "Mo", "Mo", "Mo", "Si", "Si", "Si", "Si", "Si", "Si", "Si", "Si", "Si", "Si", "Mo", "Mo", "Mo", "Mo", "Mo", "Si", "Si", "Si", "Si", "Si", "Si", "Si", "Si", "Si", "Si", "Mo", "Mo", "Mo", "Mo", "Mo", "Si", "Si", "Si", "Si", "Si", "Si", "Si", "Si", "Si", "Si", "Mo", "Mo", "Mo", "Mo", "Mo"], "cartesian_positions_angstrom": [[-8.646, -2.003, -15.756], [-8.65, -5.221, -15.747], [-4.635, -6.815, -15.745], [-4.624, -0.394, -15.722], [-4.625, -3.607, -15.725], [-6.939, -0.372, -14.76], [-6.94, -3.634, -14.762], [-2.91, -2.003, -14.742], [-6.924, -6.807, -14.712], [-2.91, -5.229, -14.717], [-5.229, -2.002, -13.845], [-9.248, -3.615, -13.83], [-1.219, -0.393, -13.832], [-9.231, -6.852, -13.802], [-5.215, -5.179, -13.803], [-7.593, -2.004, -12.939], [-3.611, -6.857, -12.844], [-3.618, -0.412, -12.833], [-7.628, -5.183, -12.841], [-3.614, -3.592, -12.833], [-10.032, -7.576, -11.335], [-6.019, -4.46, -11.337], [-1.958, -0.164, -11.276], [-1.956, -3.845, -11.272], [-6.129, -2.002, -10.477], [-6.029, -6.249, -9.788], [-10.046, -5.788, -9.786], [-2.05, -2.004, -9.758], [-4.211, -2.005, -8.643], [-7.931, -2.004, -8.612], [-8.034, -6.022, -8.42], [-4.021, -6.018, -8.418], [-4.079, -3.954, -7.103], [-4.077, -0.056, -7.104], [-7.987, -3.968, -7.091], [-7.986, -0.042, -7.089], [-2.018, -3.99, -5.707], [-6.028, -4.002, -5.634], [-10.041, -8.041, -5.634], [-6.032, -8.054, -5.707], [-10.037, -6.022, -4.256], [-6.022, -6.022, -4.256], [-6.022, -2.007, -4.256], [-2.007, -2.007, -4.256], [-8.029, -6.022, -2.844], [-4.015, -6.022, -2.844], [-4.015, -2.007, -2.844], [-8.029, -2.007, -2.844], [-8.029, -4.015, -1.422], [-4.015, -4.015, -1.422], [-4.015, 0.0, -1.422], [0.0, 0.0, -1.422], [-2.007, -4.015, 0.0], [-6.022, -4.015, 0.0], [-10.037, -8.029, 0.0], [-6.022, -8.029, 0.0], [-10.037, -6.022, 1.411], [-6.022, -6.022, 1.411], [-6.022, -2.007, 1.411], [-2.007, -2.007, 1.411], [-8.029, -6.022, 2.822], [-4.015, -6.022, 2.822], [-4.015, -2.007, 2.822], [-8.029, -2.007, 2.822], [-8.029, -4.015, 4.245], [-4.015, -4.015, 4.245], [-4.015, 0.0, 4.245], [0.0, 0.0, 4.245], [-1.999, -4.014, 5.666], [-6.024, -4.058, 5.661], [-10.039, -7.994, 5.66], [-6.014, -8.037, 5.666], [-6.036, -2.012, 6.99], [-1.959, -2.011, 7.075], [-6.008, -6.061, 7.111], [-10.023, -5.993, 7.111], [-4.037, -2.013, 8.354], [-7.963, -2.014, 8.499], [-3.998, -6.052, 8.546], [-8.012, -6.005, 8.546], [-4.208, -3.956, 9.824], [-4.205, -0.071, 9.823], [-7.853, -0.044, 9.988], [-7.856, -3.987, 9.99], [-2.069, -0.227, 11.086], [-2.071, -3.816, 11.09], [-5.932, -3.838, 11.554], [-5.928, -0.195, 11.553], [-2.914, -2.021, 12.521], [-6.958, -6.678, 12.67], [-2.951, -5.398, 12.667], [-5.336, -2.017, 13.444], [-1.256, -0.424, 13.6], [-9.289, -3.618, 13.604], [-5.27, -5.213, 13.625], [-9.279, -6.852, 13.624], [-3.551, -0.444, 14.494], [-3.552, -3.594, 14.499], [-7.583, -2.023, 14.591], [-3.577, -6.828, 14.603], [-7.593, -5.242, 14.598], [-5.864, -3.614, 15.474], [-5.863, -0.424, 15.473], [-1.838, -2.02, 15.526], [-5.859, -6.85, 15.522], [-9.873, -5.224, 15.526], [-8.154, -6.848, 16.563], [-8.148, -0.422, 16.567], [-4.141, -2.019, 16.527], [-8.149, -3.619, 16.569], [-4.141, -5.222, 16.562], [-10.455, -6.833, 17.546], [-2.425, -0.419, 17.551], [-6.433, -2.022, 17.543], [-2.425, -3.621, 17.551], [-6.439, -5.238, 17.55], [-4.713, -6.831, 18.533], [-4.714, -0.416, 18.524], [-8.728, -2.019, 18.54], [-4.713, -3.619, 18.524], [-8.728, -5.237, 18.534], [-7.014, -6.838, 19.539], [-7.013, -0.413, 19.535], [-3.0, -2.018, 19.536], [-7.013, -3.624, 19.536], [-2.999, -5.228, 19.539], [-9.315, -6.836, 20.557], [-1.285, -0.413, 20.556], [-5.302, -2.019, 20.551], [-9.315, -3.625, 20.556], [-5.3, -5.228, 20.554], [-3.574, -6.833, 21.528], [-3.574, -0.412, 21.533], [-7.589, -2.016, 21.533], [-3.574, -3.621, 21.534], [-7.588, -5.227, 21.533], [-5.873, -6.834, 22.52], [-5.878, -0.416, 22.521], [-1.861, -2.017, 22.524], [-5.876, -3.622, 22.524], [-9.892, -5.224, 22.522]]}}], "notes_on_the_results": {"notes": ["in cells 1 and 3 the two interfaces together are rich in the semiconductor's anions, as the search could choose among a face's endings and add atoms; a real contact with fewer to draw on could have another barrier", "the search could add or remove atoms at the chemical potentials given, as if from a reservoir, and the interface energy includes what that gained; had the two crystals been their only source, with pure elements left over or the alloy's proportions shifted, the same cells would give 2.41 J/m², or less if those elements reacted in turn", "along (001) this ordered alloy is a stack of pure planes, and the search tried only three of each face's four endings, so which parent compound's layer meets the contact, and a surplus of up to a plane, may come from that limit or from only a slight preference"]}, "run_times": ["structure search with the learned potential PET-MAD, 4 runs (141 to 193 atoms): 438 to 1,075 s each on 16 vCPUs (AMD EPYC, Intel Xeon).", "r²SCAN relaxation in our DFT code, 3 runs (141 to 184 atoms): 145 to 335 s each on 16 vCPUs (Intel Xeon).", "r²SCAN single point in our DFT code (154 atoms): 1,084 s on 16 vCPUs (Intel Xeon).", "r²SCAN single point in our DFT code (184 atoms): 180 s on 60 vCPUs (AMD EPYC).", "r²SCAN single point in our DFT code (141 atoms): 182 s on 16 vCPUs (Intel Xeon)."]}